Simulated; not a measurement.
{"formula": "LiNbO2", "space_group": "R3m", "property": "band gap", "method": {"name": "HSE06, without phonons or spin–orbit coupling, but for the values that name the coupling", "program": "dft", "known_error": "In our tests on 25 oxides of early transition metals to which it gave 2 to 4 eV, HSE06 missed the measured gap, mostly an edge of absorption, by 0.4 eV on average, and was usually too wide."}, "notes": ["Coordinates of k are in the reciprocal axes of the conventional cell."], "values": {"band_gap_eV": 2.45, "gap_type": "direct", "valence_top_at": "zone-boundary point k = (0, 0, 1.5)", "conduction_bottom_at": "zone-boundary point k = (0, 0, 1.5)", "least_direct_gap_eV": 2.45, "band_gap_with_spin_orbit_eV": 2.39}, "structure": {"cell": {"a": 2.896, "c": 15.904}, "sites": [["Li", "3a", 0, 0, 0], ["Nb", "3a", 0, 0, 0.1717], ["O", "3a", 0, 0, 0.4216], ["O", "3a", 0, 0, 0.5889]], "relaxed_in": "r²SCAN", "starting_structure": "a calculated one from the Alexandria database"}, "ground_state": {"method": "r²SCAN", "program": "dft", "energy_above_hull_meV_per_atom": 26, "band_gap_eV": 1.88, "magnetic_order": "none"}, "notes_on_the_results": {"notes": ["The gap with spin–orbit coupling is HSE06's, less the 0.06 eV that the coupling takes from the gap in r²SCAN on this structure.", "The remaining notes are on the crystal's structure and ground state.", "The crystal lies 26 meV per atom above another structure of this formula, a measured one (COD 1008671) in space group P6_3/mmc."]}, "run_times": {"this_property": ["HSE06 single point with band energies (4 atoms, 256 k-points, bands at 2 k-points): 10 s on 16 vCPUs (AMD EPYC).", "r²SCAN+SOC single point with band energies (4 atoms, 256 k-points, with a search for the band edges over many further k-points): 10 s on 4 vCPUs (AMD EPYC).", "Together these used 3.3 vCPU-minutes.", "Of these, the runs added for a study of the band edges with spin–orbit coupling (methods run: r²SCAN+SOC) used 40 vCPU-seconds.", "A calculation may also rest on runs that weren't added for it."]}}